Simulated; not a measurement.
{"formula": "Hf4Fe3Pd", "space_group": "Pmmm", "property": "magnetocrystalline anisotropy and orbital moments", "method": {"name": "r²SCAN with spin–orbit coupling, in the projected form, by second variation, summed by tetrahedra", "program": "dft", "known_error": "On 20 ferromagnetic metals in our tests, given their measured structures and orders, it had the measured easy direction for 16 and the anisotropy constant within a factor of two for 10, but another order can reverse its sign. r²SCAN has no unique form for spins that can tilt. On 60 random magnets with small cells, in the DFT code but with smearing, older PAW data and coarser k-meshes, the spin–orbit part in its multicollinear form, which we trust less, differed from the projected form's by a median of 21%, and had the other sign for 6. In the projected form, second variation came within 10% of self-consistent runs for 56 of the 58 of those that had both."}, "notes": ["With so heavy an element, second variation can be a third off a self-consistent result.", "The anisotropy is for 0 K, and includes the dipolar energy. We haven't tested the orbital moments against measurements.", "An element's sites are numbered as they come in the structure.", "The remaining notes are on the crystal's structure and ground state.", "r²SCAN puts the magnetic metals Cr, Fe and Co too low in energy beside many of their compounds, so one that has been made can seem unstable, most of all where that element is among its competing phases.", "r²SCAN can give a metal moments that are too large, or that the real one lacks, and can choose the wrong order."], "structure": {"cell": {"a": 3.201, "b": 4.558, "c": 8.972}, "sites": [["Hf", "1a", 0, 0, 0], ["Hf", "1c", 0, 0, 0.5], ["Hf", "2r", 0, 0.5, 0.2365], ["Fe", "1f", 0.5, 0.5, 0], ["Fe", "2s", 0.5, 0, 0.2524], ["Pd", "1h", 0.5, 0.5, 0.5]], "relaxed_in": "r²SCAN", "starting_structure": "a calculated one from the Alexandria database"}, "values": {"anisotropy_constant_MJ_per_m3": 1.54, "anisotropy_energy_meV_per_magnetic_atom": 0.42, "easy_axis": "c", "hard_axis": "b", "direction_is_clear_of_the_k_point_error": true, "spin_magnetisation_T": 0.19, "orbital_moments_μB": {"spins along c": {"Hf1": -0.042, "Hf2": -0.031, "Hf3": -0.042, "Fe1": 0.039, "Fe2": 0.04, "Pd": 0.008}, "spins along a": {"Hf1": -0.039, "Hf2": -0.028, "Hf3": -0.036, "Fe1": 0.031, "Fe2": 0.033, "Pd": 0.015}}}, "ground_state": {"method": "r²SCAN", "program": "dft", "energy_above_hull_meV_per_atom": 88, "magnetic_order": "ferromagnetic"}, "notes_on_the_results": {"notes": ["Spin–orbit coupling is added to the collinear state by second variation. In r²SCAN the spin moments within atomic spheres are Hf1 −0.36, Hf2 −0.23, Hf3 −0.29, Fe1 1.46, Fe2 1.56, Pd 0.08 μB. The magnetic atoms are taken to be those of Fe1 and Fe2.", "The easiest direction is c. Spins along a cost 0.42 meV per magnetic atom more, and along b, the hardest, 0.49. The barrier between the first two is K = 1.54 MJ/m³, to within about 0.14 from the k-points and how they are summed.", "In meV per magnetic atom, the energy along a less that along c is made of +0.398 from spin–orbit coupling in second variation with smearing, +0.025 from removing the smearing and −0.002 from the dipolar fields between the atoms (without a sample's shape). Half the change in each element's spin–orbit energy is Hf +0.449, Fe +0.023, Pd −0.102. That splits what two elements cause together equally between them, and would add up to the first part if second order were exact.", "Orbital moments are means over a site's atoms, projected on orthogonalised (Löwdin) atomic orbitals, in second variation, and positive where parallel to the atom's spin.", "The anisotropy field 2|K|/M would be 20.8 T and the hardness 7.48, but no field, magnetic hardness or energy product is given as a value where μ₀M is under 0.2 T.", "The dipolar part is summed over the spin density of the run without spin–orbit coupling. It leaves out each atom's field on itself, taking an atom to be all the points that lie nearest to it.", "In its projected form, r²SCAN sees the spin density only along the direction that is being tested, so a tilt of the spins away from that direction has no exchange field.", "The finest k-mesh has 10,368 points. The directions' energies are summed on it by tetrahedra, which have no smearing but converge more slowly with the k-mesh. The density, the spin and orbital moments and the elements' shares have a Gaussian smearing of 0.1 eV. The PAW data and the cutoff, of 561 eV, are the defaults of the DFT code."]}, "run_times": {"this_property": ["r²SCAN single point (8 atoms, 384 k-points, spin-polarised): 72 s on 8 vCPUs (Intel Xeon).", "NumPy and SciPy, dipolar sum over the spin density: 6 s on 8 vCPUs (Intel Xeon).", "r²SCAN single point with force-theorem magnetic anisotropy, continued from the converged state, 2 runs (8 atoms, 384 k-points, spin-polarised): 10 min (3,072-point k-mesh for the non-self-consistent bands) and 25 min (10,368-point k-mesh for the non-self-consistent bands) on 8 vCPUs (Intel Xeon).", "Together these used 5.0 vCPU-hours."]}}